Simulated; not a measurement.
{"formula": "Ta2CSe2", "space_group": "R-3m", "property": "relaxed structure and formation energy", "method": {"name": "r²SCAN+rVV10", "program": "our DFT code", "known_error": "On layered crystals in our tests, it missed measured formation enthalpies by 0.08 eV per atom and volumes by 1.9% on average. Its competing phases and elements may have used any of our builds. Put on one zero, their energies agreed within 0.13 meV per atom in nine of ten, but about one magnetic run in fifty ended in another state."}, "notes": ["A learned potential took the relaxation's first steps, and DFT finished it. No distortion of lower symmetry was looked for, except any that an order of spins or orbitals brings, so the crystal may be unstable against one.", "The values with spin–orbit coupling rest on a further run, with no atom moved. All the others leave it out.", "The hull is built from a list of measured and predicted phases of these elements, in the same method. Most of those were relaxed by a learned potential and then loosely by DFT, which in a few left the potential's cell as it was.", "In our tests the cohesive energies of 22 transition metals missed by 0.4 eV per atom on average, and a compound carries its elements' errors in proportion.", "The states at the Fermi level are averaged over about 0.1 eV.", "The formation energy is relative to bcc Ta, graphite and trigonal Se."], "caution": "Some of these results are doubtful; see the notes after them.", "structure": {"cell": {"a": 3.323, "c": 27.278}, "sites": [["Ta", "6c", 0, 0, 0.3754], ["C", "3a", 0, 0, 0], ["Se", "6c", 0, 0, 0.2264]], "relaxed_in": "r²SCAN+rVV10", "before_relaxation": {"source": "a calculated one from the Alexandria database", "space_group": "C2/m", "cell": {"a": 5.778, "b": 3.336, "c": 10.536, "beta": 102}, "sites": [["Ta", "4i", 0.2909, 0, 0.888], ["C", "2a", 0, 0, 0], ["Se", "4i", 0.4419, 0, 0.2866]]}}, "values": {"formation_energy_eV_per_atom": -0.916, "energy_above_hull_meV_per_atom": 0, "cohesive_energy_eV_per_atom": 6.87, "band_gap_eV": 0.0, "states_at_fermi_level_per_eV_per_atom": 0.18, "unenhanced_sommerfeld_coefficient_mJ_per_K2_per_mol_of_atoms": 0.42, "density_g_per_cm3": 10.16, "volume_Å3_per_atom": 17.39, "magnetic_order": "none", "formation_energy_with_spin_orbit_eV_per_atom": -0.911, "band_gap_with_spin_orbit_eV": 0.0, "states_at_fermi_level_with_spin_orbit_per_eV_per_atom": 0.18, "dimensions_of_bonding": 2, "is_polar": false, "nearest_neighbours_Å": {"Ta–C": 2.24, "Ta–Se": 2.61}, "neighbours": {"Ta": "3 C at 2.24 Å, 3 Se at 2.61 Å and 3 Ta at 2.99 Å [TaC₃Se₃ octahedron, angles 79 to 96°]", "C": "6 Ta at 2.24 Å", "Se": "3 Ta at 2.61 Å"}, "lowest_mixture_of_other_formulas": [{"formula": "TaSe2", "space_group": "P6_3/mmc", "share_of_atoms": 0.6, "formation_energy_eV_per_atom": -0.938, "structure_is_from": "the Materials Project"}, {"formula": "TaC", "space_group": "Fm-3m", "share_of_atoms": 0.4, "formation_energy_eV_per_atom": -0.721, "structure_is_from": "the Materials Project"}], "energy_above_that_mixture_meV_per_atom": -65}, "notes_on_the_results": {"notes": ["The crystal's relaxation moved far from the starting structure.", "The crystal's relaxation began in space group C2/m with 5 atoms in the primitive cell, and ended within 0.03 Å of the higher symmetry of space group R-3m.", "Through its 3 C and 3 Se, Ta shares edges with 9 Ta, and corners with 3 Ta (Ta–C–Ta 180°).", "The strongest bonds, judged by their lengths, form layers, and the shortest contact between those is Se–Se at 3.78 Å.", "An estimate puts this formula's other structure higher. It rests on a stored DFT result in VASP's r²SCAN+rVV10, shifted by a fit to the scale of our DFT code's r²SCAN+rVV10. Only the shift depends on a structure that a learned potential relaxed. The nearest is in space group P-3m1, and is estimated to lie about 5 meV per atom higher.", "The relaxed crystal is itself among the listed phases, one built by analogy with a form of Ta₂CS₂.", "No lower state came from starting with parallel spins.", "Its electrons could fill whole bands, but these overlap the next by at least 0.74 eV."]}, "run_times": {"relaxation_and_ground_state": ["The learned potential PET-MAD, first guess at the structure, which DFT may not use (5 atoms): 9 s on 4 vCPUs (Intel Xeon).", "Our DFT code, r²SCAN+rVV10 single point, 4 runs (5 atoms): from 6 s (384 k-points, light settings) to 13 s (384 k-points, spin-polarised, light settings) on 4 vCPUs, summing to 37 s.", "Our DFT code, r²SCAN+rVV10 relaxation, 3 runs (5 atoms): from 9 s (484 k-points, 6 steps) to 18 s (1,125 k-points, 7 steps) on 16 vCPUs, summing to 38 s.", "Our DFT code, r²SCAN+rVV10 single point with band energies (5 atoms, 576 k-points, bands at 642 k-points): 8 s on 16 vCPUs (Intel Xeon).", "Our DFT code, r²SCAN+rVV10 single point with density of states (5 atoms, 200 k-points, 1,600-point k-mesh for the density of states): 6 s on 16 vCPUs (AMD EPYC).", "Our DFT code, r²SCAN+rVV10+SOC single point with density of states (5 atoms, 200 k-points, 1,600-point k-mesh for the density of states): 17 s on 16 vCPUs (AMD EPYC).", "Together these used 21 vCPU-minutes."]}}